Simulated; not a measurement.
{"formula": "BaSc2Si3O10", "space_group": "P2_1/m", "property": "effective masses", "method": {"name": "r²SCAN without spin–orbit coupling or phonons, as the bare bands' conductivity masses, averaged over each edge's carriers at 300 K", "program": "The DFT code and BoltzTraP2 26.3.1"}, "notes": ["A carrier's mass is the harmonic mean over directions.", "The distance to the next band is the least at one k-point, among the states within 0.1 eV of the edge.", "Coordinates of k are in the reciprocal axes of the conventional cell.", "The remaining notes are on the crystal's structure and ground state.", "The gap in r²SCAN is typically 20 to 30% too narrow, by our tests."], "caution": "Some of these results are doubtful; see the notes after them.", "structure": {"cell": {"a": 5.281, "b": 11.946, "c": 6.603, "beta": 107.19}, "sites": [["Ba", "2e", 0.2395, 0.25, 0.4757], ["Sc", "4f", 0.1518, 0.6018, 0.1777], ["Si", "2e", 0.427, 0.25, 0.0119], ["Si", "4f", 0.3029, 0.5537, 0.7105], ["O", "2e", 0.1239, 0.25, 0.8611], ["O", "2e", 0.6542, 0.25, 0.8929], ["O", "4f", 0.1018, 0.5425, 0.8576], ["O", "4f", 0.1485, 0.6116, 0.4865], ["O", "4f", 0.4565, 0.0609, 0.699], ["O", "4f", 0.4586, 0.1423, 0.1684]], "relaxed_in": "r²SCAN", "starting_structure": "a measured one from the Crystallography Open Database"}, "values": {"electron_mass_mₑ": 17, "electron_masses_by_direction_mₑ": {"at 3° from a": 10, "along b": 17, "at 3° from the normal to the ab plane": 48}, "electron_density_of_states_mass_mₑ": 17, "effective_density_of_conduction_states_at_300_K_per_cm3": 1.8e+21, "conduction_bottom_at": "zone-boundary point k = (0.5, 0, 0)", "distance_to_the_next_conduction_band_eV": 0.0, "hole_mass_mₑ": 6.3, "hole_masses_by_direction_mₑ": {"at 14° from a": 4.0, "along b": 7.2, "at 14° from the normal to the ab plane": 12}, "hole_density_of_states_mass_mₑ": 6.7, "effective_density_of_valence_states_at_300_K_per_cm3": 4.4e+20, "valence_top_at": "Γ", "distance_to_the_next_valence_band_eV": 0.0}, "ground_state": {"method": "r²SCAN", "program": "dft", "energy_above_hull_meV_per_atom": 0, "magnetic_order": "none"}, "notes_on_the_results": {"notes": ["HSE06 puts the conduction bottom near k = (0.33, 0, −0.33), so the electrons' masses may differ from these."], "on_the_method": {"known_error": "We have no test on bands as narrow as its electrons' and holes', whose masses depend strongly on the functional, and whose real carriers often hop as small polarons."}}, "run_times": {"this_property": ["r²SCAN single point with band energies, 3 runs (32 atoms, 24 k-points): from 44 s (bands at 320 k-points) to 69 s (bands at 292 k-points) on 16 vCPUs, summing to 3.0 min.", "r²SCAN single point with band energies, 2 runs (32 atoms, 24 k-points): 5 s (bands at 151 k-points) and 9 s (bands at 320 k-points) on one H100 GPU.", "r²SCAN single point with band energies (32 atoms, 24 k-points, bands at 1 k-point): 15 s on 4 vCPUs (Intel Xeon 6975P-C).", "BoltzTraP2, band interpolation and Boltzmann transport (32 atoms, 18 bands, 455 irreducible k-points): 7 s on 4 vCPUs (AMD EPYC).", "Together these used 49 vCPU-minutes and 14 s of an H100."]}}